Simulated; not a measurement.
{"formula": "C13H18N2O5", "space_group": "P2_1", "property": "electric field gradients and quadrupole couplings", "method": {"name": "r²SCAN+rVV10", "program": "dft", "known_error": "In our tests on 74 crystals, 83 quadrupole couplings of various elements lay typically 10% from the measured ones, and within 25% four times in five, though small ones can be far off."}, "notes": ["The gradients are for atoms at rest. Vzz is the tensor's principal value of largest size. A coupling is the size of eQVzz/h, for the isotope's tabulated quadrupole moment Q (Stone, IAEA, INDC(NDS)-0833, 2021). A site's number counts its element's sites in the structure's order.", "Our tests had no ²H, and no ¹⁴N in a molecule. Where water or a CH₃, NH₃ or NH₄ group turns, a measured coupling is an average, and can be far smaller.", "The remaining notes are on the crystal's structure and ground state.", "In a crystal of molecules, the gap in r²SCAN+rVV10 was typically 35 to 45% narrower than by G₀W₀ in our tests."], "caution": "Some of these results are doubtful; see the notes after them.", "values": {"sites": {"C1": {"Vzz_1e21_V_per_m2": 3.2, "asymmetry": 0.18}, "C2": {"Vzz_1e21_V_per_m2": 3.16, "asymmetry": 0.12}, "C3": {"Vzz_1e21_V_per_m2": 4.0, "asymmetry": 0.06}, "C4": {"Vzz_1e21_V_per_m2": 3.46, "asymmetry": 0.16}, "C5": {"Vzz_1e21_V_per_m2": 2.99, "asymmetry": 0.39}, "C6": {"Vzz_1e21_V_per_m2": 3.31, "asymmetry": 0.19}, "C7": {"Vzz_1e21_V_per_m2": 2.8, "asymmetry": 0.22}, "C8": {"Vzz_1e21_V_per_m2": 3.16, "asymmetry": 0.53}, "C9": {"Vzz_1e21_V_per_m2": 2.82, "asymmetry": 0.05}, "C10": {"Vzz_1e21_V_per_m2": 2.23, "asymmetry": 0.48}, "C11": {"Vzz_1e21_V_per_m2": 3.02, "asymmetry": 0.56}, "C12": {"Vzz_1e21_V_per_m2": 3.45, "asymmetry": 0.37}, "C13": {"Vzz_1e21_V_per_m2": 3.68, "asymmetry": 0.08}, "H1": {"Vzz_1e21_V_per_m2": 2.63, "asymmetry": 0.07, "isotope": "2H", "quadrupole_coupling_size_MHz": 0.182, "highest_NQR_line_MHz": 0.14}, "H2": {"Vzz_1e21_V_per_m2": 2.57, "asymmetry": 0.07, "isotope": "2H", "quadrupole_coupling_size_MHz": 0.177, "highest_NQR_line_MHz": 0.136}, "H3": {"Vzz_1e21_V_per_m2": 2.61, "asymmetry": 0.08, "isotope": "2H", "quadrupole_coupling_size_MHz": 0.18, "highest_NQR_line_MHz": 0.139}, "H4": {"Vzz_1e21_V_per_m2": 2.68, "asymmetry": 0.06, "isotope": "2H", "quadrupole_coupling_size_MHz": 0.185, "highest_NQR_line_MHz": 0.142}, "H5": {"Vzz_1e21_V_per_m2": 2.77, "asymmetry": 0.07, "isotope": "2H", "quadrupole_coupling_size_MHz": 0.191, "highest_NQR_line_MHz": 0.147}, "H6": {"Vzz_1e21_V_per_m2": 2.59, "asymmetry": 0.06, "isotope": "2H", "quadrupole_coupling_size_MHz": 0.179, "highest_NQR_line_MHz": 0.137}, "H7": {"Vzz_1e21_V_per_m2": 2.74, "asymmetry": 0.07, "isotope": "2H", "quadrupole_coupling_size_MHz": 0.189, "highest_NQR_line_MHz": 0.145}, "H8": {"Vzz_1e21_V_per_m2": 2.74, "asymmetry": 0.07, "isotope": "2H", "quadrupole_coupling_size_MHz": 0.189, "highest_NQR_line_MHz": 0.146}, "H9": {"Vzz_1e21_V_per_m2": 2.72, "asymmetry": 0.07, "isotope": "2H", "quadrupole_coupling_size_MHz": 0.188, "highest_NQR_line_MHz": 0.144}, "H10": {"Vzz_1e21_V_per_m2": 2.83, "asymmetry": 0.07, "isotope": "2H", "quadrupole_coupling_size_MHz": 0.195, "highest_NQR_line_MHz": 0.15}, "H11": {"Vzz_1e21_V_per_m2": 2.9, "asymmetry": 0.05, "isotope": "2H", "quadrupole_coupling_size_MHz": 0.2, "highest_NQR_line_MHz": 0.153}, "H12": {"Vzz_1e21_V_per_m2": 3.42, "asymmetry": 0.14, "isotope": "2H", "quadrupole_coupling_size_MHz": 0.237, "highest_NQR_line_MHz": 0.186}, "H13": {"Vzz_1e21_V_per_m2": 2.59, "asymmetry": 0.05, "isotope": "2H", "quadrupole_coupling_size_MHz": 0.179, "highest_NQR_line_MHz": 0.137}, "H14": {"Vzz_1e21_V_per_m2": 2.52, "asymmetry": 0.07, "isotope": "2H", "quadrupole_coupling_size_MHz": 0.174, "highest_NQR_line_MHz": 0.134}, "H15": {"Vzz_1e21_V_per_m2": 2.6, "asymmetry": 0.06, "isotope": "2H", "quadrupole_coupling_size_MHz": 0.18, "highest_NQR_line_MHz": 0.138}, "H16": {"Vzz_1e21_V_per_m2": 2.85, "asymmetry": 0.04, "isotope": "2H", "quadrupole_coupling_size_MHz": 0.197, "highest_NQR_line_MHz": 0.15}, "H17": {"Vzz_1e21_V_per_m2": 2.85, "asymmetry": 0.2, "isotope": "2H", "quadrupole_coupling_size_MHz": 0.197, "highest_NQR_line_MHz": 0.158}, "H18": {"Vzz_1e21_V_per_m2": 3.29, "asymmetry": 0.17, "isotope": "2H", "quadrupole_coupling_size_MHz": 0.227, "highest_NQR_line_MHz": 0.18}, "O1": {"Vzz_1e21_V_per_m2": -18.7, "asymmetry": 0.95, "isotope": "17O", "quadrupole_coupling_size_MHz": 11.6, "highest_NQR_line_MHz": 3.09}, "O2": {"Vzz_1e21_V_per_m2": -16.3, "asymmetry": 0.98, "isotope": "17O", "quadrupole_coupling_size_MHz": 10.1, "highest_NQR_line_MHz": 2.68}, "O3": {"Vzz_1e21_V_per_m2": -14.3, "asymmetry": 0.48, "isotope": "17O", "quadrupole_coupling_size_MHz": 8.86, "highest_NQR_line_MHz": 2.55}, "O4": {"Vzz_1e21_V_per_m2": 15.9, "asymmetry": 0.92, "isotope": "17O", "quadrupole_coupling_size_MHz": 9.83, "highest_NQR_line_MHz": 2.63}, "O5": {"Vzz_1e21_V_per_m2": -16.6, "asymmetry": 0.86, "isotope": "17O", "quadrupole_coupling_size_MHz": 10.3, "highest_NQR_line_MHz": 2.79}, "N1": {"Vzz_1e21_V_per_m2": -8.26, "asymmetry": 0.08, "Vzz_axis": "at 88° to its shortest bond (to C)", "isotope": "14N", "quadrupole_coupling_size_MHz": 4.08, "highest_NQR_line_MHz": 3.14}, "N2": {"Vzz_1e21_V_per_m2": -8.38, "asymmetry": 0.19, "Vzz_axis": "at 59° to its shortest bond (to C)", "isotope": "14N", "quadrupole_coupling_size_MHz": 4.14, "highest_NQR_line_MHz": 3.31}}}, "structure": {"cell": {"a": 6.783, "b": 10.332, "c": 9.457, "beta": 105.36}, "sites": [["C", "2a", -0.0128, 0, 0.4674], ["C", "2a", 0.0794, 0.4894, 0.1621], ["C", "2a", 0.1155, 0.8804, 0.508], ["C", "2a", 0.1612, 0.5792, 0.9405], ["C", "2a", 0.2722, 0.3604, 0.0368], ["C", "2a", 0.3076, 0.7446, 0.3974], ["C", "2a", 0.341, 0.9114, 0.574], ["C", "2a", 0.3568, 0.2317, 0.8438], ["C", "2a", 0.3492, 0.8956, 0.1941], ["C", "2a", 0.3917, 0.3442, 0.9269], ["C", "2a", 0.3998, 0.7825, 0.2754], ["C", "2a", 0.4447, 0.7857, 0.5473], ["C", "2a", 0.4562, 0.9274, 0.0925], ["H", "2a", 0.0048, 0.616, 0.913], ["H", "2a", 0.0204, 0.0641, 0.5639], ["H", "2a", 0.0358, 0.0514, 0.3803], ["H", "2a", 0.0711, 0.9431, 0.8652], ["H", "2a", 0.0616, 0.5926, 0.1787], ["H", "2a", 0.0587, 0.8219, 0.5861], ["H", "2a", 0.172, 0.4461, 0.2631], ["H", "2a", 0.1963, 0.545, 0.8412], ["H", "2a", 0.2632, 0.6596, 0.9862], ["H", "2a", 0.2427, 0.1629, 0.8578], ["H", "2a", 0.2297, 0.9575, 0.2123], ["H", "2a", 0.3018, 0.5445, 0.6094], ["H", "2a", 0.2913, 0.6391, 0.3965], ["H", "2a", 0.3862, 0.9884, 0.5081], ["H", "2a", 0.397, 0.3007, 0.456], ["H", "2a", 0.4212, 1.0159, 0.0294], ["H", "2a", 0.4226, 0.0397, 0.7255], ["H", "2a", 0.4669, 0.2156, 0.2545], ["O", "2a", 0.1127, 0.805, 0.3799], ["O", "2a", 0.222, 0.4659, 0.5782], ["O", "2a", 0.2568, 0.2667, 0.1163], ["O", "2a", 0.3878, 0.9463, 0.7221], ["O", "2a", 0.4337, 0.6908, 0.6535], ["N", "2a", 0.1811, 0.4738, 0.0458], ["N", "2a", 0.4572, 0.2012, 0.7458]], "relaxed_in": "r²SCAN+rVV10", "starting_structure": "a measured one from the Crystallography Open Database"}, "ground_state": {"method": "r²SCAN+rVV10", "program": "dft", "energy_above_hull_meV_per_atom": 205, "magnetic_order": "none"}, "notes_on_the_results": {"notes": ["By Löwdin's projections, N1's p orbital along the axis of Vzz holds 1.55 electrons, and the two across it 1.18 each on average; N2's p orbital along the axis of Vzz holds 1.56 electrons, and the two across it 1.17 each on average. These counts move charge from anions to cations, so they compare only between sites with like neighbours, and to about 0.03 electron. In our tests such counts followed large changes of a gradient, but not always those of about 10%.", "Where the asymmetry is near 1, Vzz's sign and axis say little.", "The remaining notes are on the crystal's structure and ground state.", "Its volume ends 5% smaller than in the measured structure from which it began. The calculation leaves out thermal and zero-point expansion."]}, "run_times": {"this_property": ["r²SCAN+rVV10 single point with electric field gradients (76 atoms, 60 k-points): 51 s on 16 vCPUs (Intel Xeon).", "r²SCAN+rVV10 single point (76 atoms, 60 k-points): 1.7 min on 16 vCPUs (Intel Xeon).", "Together these used 40 vCPU-minutes."]}}